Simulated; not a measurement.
{"series": "The residual resistivity of RhAl (CsCl type) with O between the sites", "what_changes": "their number", "about": "These values are gathered from the members' own records, and the series may have further members that aren't given here. A pair of members is compared in the methods that have both. The methods disagree on it if two put it in opposite orders, each by more than any stated margin, and it's otherwise too close to tell if one is within that margin. Signs are counted likewise. A percentage is null where the mean size is within the margin. Agreement between methods doesn't show that they're right.", "quantities": [{"quantity": "the residual resistivity, in µΩ·cm", "methods_and_checks": ["The Kubo–Greenwood formula on plane-wave DFT in VASP, with our own extrapolation from an added scattering rate η to none, in three random supercells of about 200 sites, with their atoms at rest after relaxations by a learned potential and then PBEsol. That potential alone chose the place between the sites. The cells' scatter leaves a value unsure by several per cent or more, in all the methods alike, so close members' order is unsure. We didn't calculate whether a crystal would hold so much disorder. We compared about 680 of our results with about 3 defects for each 100 sites, in PBEsol, with the dilute limit by another method and program, which they needn't match exactly. In hosts with ample carriers, about 530 defects with no spin gave a median of 0.99 times that limit, with four fifths between 0.78 and 1.22 times, and all between 0.3 and 2.5. Another 70 weak scatterers, whose limit is under 5 µΩ·cm, gave 0.8 to 2.3 times, and 34 that were run with spin 0.2 to 1.9. In semimetals and other hosts with few carriers, 46 gave 0.1 to 3.3 times. That leaves out the cases that we call unresolved and ten whose guests lay in another place, and no larger amount was compared. The functionals share these errors, so their spread is no bound on them. This method narrowly passed its lab check on crystals. r²SCAN (or PBEsol, for three with moments) was off by a factor of 1.32 on average, where our limit for passing is 1.35, against the measured residual resistivities of 21 crystals with 2 to 26% of vacancies or solutes. It gave 0.6 to 1.3 times the measured value, but 3.5 times for one nitride whose perfect crystal is unstable. It put in the right order all ten pairs that differ only in amount, and whose measured values differ by over 20%. None had interstitials or exchanged atoms, and none was of NiAl, TiN, Ru, Mo, Rh or Ir."], "members": [{"member": "2.8 for each 100 of all its sites", "r²SCAN": 75.1, "PBEsol": 72.5, "LDA": 72.1}, {"member": "6.1 for each 100 of all its sites", "r²SCAN": 191.0, "PBEsol": 185.0, "LDA": 183.0}, {"member": "11.8 for each 100 of all its sites", "note": "A relaxation stopped early, with forces of up to 0.13 eV/Å and pressures of up to 0.1 GPa.", "r²SCAN": 242.0, "PBEsol": 233.0, "LDA": 232.0}], "agreement": {"margin": 2.0, "all methods": {"on_each_member's_sign": {"agree": 3, "disagree": 0}, "on_each_pair's_order": {"agree": 3, "disagree": 0}}, "PBEsol against r²SCAN": {"on_each_member's_sign": {"agree": 3, "disagree": 0}, "on_each_pair's_order": {"agree": 3, "disagree": 0}, "mean_difference": -5.87, "mean_absolute_difference_as_percent_of_the_mean_size": 3.5, "mean_absolute_difference_in_changes_between_members_as_percent_of_their_mean_size": 3.8}, "LDA against r²SCAN": {"on_each_member's_sign": {"agree": 3, "disagree": 0}, "on_each_pair's_order": {"agree": 3, "disagree": 0}, "mean_difference": -7.0, "mean_absolute_difference_as_percent_of_the_mean_size": 4.1, "mean_absolute_difference_in_changes_between_members_as_percent_of_their_mean_size": 4.2}}}]}